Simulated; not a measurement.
{"formula": "SrY3Fe4O12", "space_group": "Pm", "property": "Bader charges", "method": {"name": "r²SCAN+U (U = 2.5 eV on Fe), with Bader's analysis of the density", "program": "our DFT code", "known_error": "In our tests on over 100 crystals, our DFT code's and VASP's mean charges of an element differed by 0.01 e in the median, and by about 0.3 e at most, in perchlorates, where our DFT code's match a calculation with all the electrons."}, "notes": ["Sites are numbered by element in the order of the structure's list, and are given only where an element's atoms differ by 0.05 e or more.", "A Bader charge is not an oxidation state: in a salt it's usually smaller, and in an alloy it also counts how the atoms share the space.", "Our own script averages the atoms' charges, and gives any maximum of the density on a bond between two like atoms of a non-metal or metalloid to those atoms.", "Electrons between the atoms, as in an electride, count as an atom's unless the density has a maximum there.", "The remaining notes are on the crystal's structure and ground state.", "r²SCAN+U can choose the wrong magnetic order, or give one to a crystal that really has none."], "caution": "The crystal's structure or ground state is in some doubt; see the notes after the results.", "values": {"mean_charges_e": {"Sr": 1.6, "Y": 2.25, "Fe": 1.9, "O": -1.33}, "charges_of_unlike_sites_e": {"O1": -1.3, "O2": -1.32, "O3": -1.3, "O4": -1.31, "O5": -1.33, "O6": -1.34, "O7": -1.36, "O8": -1.35}, "mean_basin_volumes_Å3": {"Sr": 14.8, "Y": 12.2, "Fe": 7.2, "O": 12.3}}, "structure": {"cell": {"a": 5.358, "b": 7.577, "c": 5.602, "beta": 90.15}, "sites": [["Sr", "1a", -0.0001, 0, 0.0005], ["Y", "1a", 0.4733, 0, 0.5187], ["Y", "1b", 0.5074, 0.5, 0.3908], ["Y", "1b", 0.9731, 0.5, 0.8819], ["Fe", "2c", 0.4858, 0.2512, 0.9558], ["Fe", "2c", 0.9933, 0.2506, 0.448], ["O", "1a", 0.5564, 0, 0.9178], ["O", "1a", 0.8875, 0, 0.4395], ["O", "1b", 0.0925, 0.5, 0.4799], ["O", "1b", 0.3825, 0.5, 0.9934], ["O", "2c", 0.2004, 0.2149, 0.7427], ["O", "2c", 0.3064, 0.205, 0.2668], ["O", "2c", 0.6971, 0.3072, 0.6566], ["O", "2c", 0.7899, 0.3102, 0.1532]], "relaxed_in": "r²SCAN+U (U = 2.5 eV on Fe)", "starting_structure": "a guess, made by putting other elements into another crystal's structure, and relaxing or resizing it with learned potentials"}, "ground_state": {"method": "r²SCAN+U", "program": "our DFT code", "energy_above_hull_meV_per_atom": 27, "magnetic_order": "ferrimagnetic", "kind_of_order_is_decided_in_this_method": false}, "notes_on_the_results": {"notes": ["The remaining notes are on the crystal's structure and ground state.", "Its opposed Fe moments are equal, as in an antiferromagnet, and it counts as ferrimagnetic only because no symmetry relates their sites.", "The ground state's Fermi level lies about 0.4 eV below a gap of about 1.6 eV, with 1 hole between them for every 20 atoms. A functional without exact exchange, or a high symmetry, can spread out a carrier that the real crystal traps.", "The crystal comes out as a metal with its U, which suits insulators: a U favours moments, and an order of charges or orbitals that would open a gap can be missed."]}, "run_times": {"this_property": ["Our DFT code, r²SCAN+U single point with Bader charges (20 atoms, 392 k-points, spin-polarised): 1.9 min on 16 vCPUs (AMD EPYC)."]}}